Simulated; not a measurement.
{"formula": "Ba3Ga2Pb2", "space_group": "Immm", "property": "orbital make-up of the electronic states", "method": {"name": "r²SCAN, with Löwdin's projections of the states", "program": "our DFT code", "known_error": "In our tests on 61 crystals, our DFT code and VASP agreed within 0.05 eV on a centre and 1 point on a share nine times in ten, but another choice of orbitals often changes a share by 10 to 60% of itself, and typically moves a centre by 0.1 eV, or by 0.3 for an early metal's d and 0.7 for a metal's p."}, "notes": ["Our DFT code projects the states on free atoms' orbitals, made orthogonal by Löwdin's method, and our own script averages over energy, so counts and shares are approximate.", "A shell's centre is the mean energy of the middle 80% of its filled states, over all its element's atoms, and its marks are the means around their 10% and 90% points. Its count includes its share of the bonds, so a formally empty shell has one too.", "Energies are from the Fermi level, and states are counted down to −17 eV. A shell may have gaps between its marks, so its centre is a mean and needn't be a level. Weight in a distant band can pull a mark far out, and the centre too.", "Densities of states are of both spins, and are converged to about 5%, except beside narrow peaks and in dips. Those at the Fermi level are averaged over about 0.1 eV, so beside a steep edge they take in its tail.", "The rest of the states lies in shells that aren't named, such as most elements' outer s, or in no orbital, as between the atoms. Most metals' empty p shells aren't projected on, so their neighbours' counts and shares take in part of that weight.", "The empty d shell of Ba is projected on for the shares, and not for the counts.", "The d shell of Ba is wide enough to take in part of the neighbours' states, so its weight at the Fermi level can be too high.", "These states are calculated without spin–orbit coupling, which would split Ba 5p and Pb 6p."], "values": {"filled_shells": {"Ba 5p": {"electrons_per_atom": 6.0, "centre_eV": -14.22, "lower_mark_eV": -14.5, "upper_mark_eV": -13.9}, "Ga 4s": {"electrons_per_atom": 1.2, "centre_eV": -6.28, "lower_mark_eV": -9.2, "upper_mark_eV": -3.6}, "Ga 4p": {"electrons_per_atom": 2.5, "centre_eV": -2.41, "lower_mark_eV": -8.6, "upper_mark_eV": -0.6}, "Pb 6s": {"electrons_per_atom": 1.6, "centre_eV": -8.57, "lower_mark_eV": -9.3, "upper_mark_eV": -5.4}, "Pb 6p": {"electrons_per_atom": 3.6, "centre_eV": -1.66, "lower_mark_eV": -5.1, "upper_mark_eV": -0.7}}, "states_at_the_fermi_level_per_eV_per_atom": 0.32, "mean_states_per_eV_per_atom_in_ranges_from_the_fermi_level": {"−1.5 to 0 eV": 0.67, "−0.3 to 0 eV": 0.26, "0 to 0.3 eV": 0.36, "0 to 1.5 eV": 0.62}, "shares_at_the_fermi_level_percent": {"Ba 5d": 57, "Ga 4p": 19, "Pb 6p": 14, "Ga 4s": 4, "Pb 6s": 1, "the rest": 5}, "states_at_the_fermi_level_per_eV_per_atom_of_its_element": {"Ba 5d": 0.43, "Ga 4s": 0.041, "Ga 4p": 0.22, "Pb 6s": 0.008, "Pb 6p": 0.16}}, "structure": {"cell": {"a": 4.681, "b": 5.247, "c": 20.607}, "sites": [["Ba", "2a", 0, 0, 0], ["Ba", "4j", 0.5, 0, 0.1788], ["Ga", "4i", 0, 0, 0.441], ["Pb", "4j", 0.5, 0, 0.3629]], "relaxed_in": "r²SCAN", "starting_structure": "a calculated one from the Open Quantum Materials Database"}, "ground_state": {"method": "r²SCAN", "program": "our DFT code", "energy_above_hull_meV_per_atom": 11, "magnetic_order": "none"}, "notes_on_the_results": {"notes": ["Within 1.5 eV of the Fermi level the density of states, per eV and atom and averaged over about 0.1 eV, is highest (1.37) at −1.05 eV. It stays above half of that from −1.38 to −0.63 eV. Within 1.5 eV of the Fermi level it is lowest (0.18) at −0.35 eV."]}, "run_times": {"this_property": ["Our DFT code, r²SCAN single point with density of states, 2 runs (7 atoms, 8×8×8 k-mesh, 15×15×15 k-mesh for the density of states): 65 to 86 s each on 16 vCPUs (Intel Xeon).", "Of these, the runs added for the analysis of the shells (methods run: r²SCAN) used 17 vCPU-minutes.", "Of these, the runs added for the analysis of the Fermi level (methods run: r²SCAN) used 23 vCPU-minutes.", "A calculation may also rest on runs that weren't added for it."]}}